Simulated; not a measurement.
{"formula": "AlPS4", "space_group": "P222", "property": "quasiparticle band gap", "method": {"name": "G₀W₀ from r²SCAN, without phonons or spin–orbit coupling", "program": "dft", "known_error": "In our tests on 44 semiconductors without heavy atoms, none an oxide, G₀W₀ from r²SCAN missed the measured band gap by 0.15 eV on average, and was more often too wide."}, "notes": ["Excitons absorb light below this gap: by some tens of meV in a covalent semiconductor, by up to several tenths of an eV in an oxide, and by 1 to 4 eV where molecular ions or separate groups, such as NO₂⁻ or VO₄³⁻, hold them.", "The DFT code gives the quasiparticle levels, and our own scripts extrapolate them in plane waves and k-points and interpolate them onto a denser mesh of k-points.", "Coordinates of k are in the reciprocal axes of the conventional cell.", "The remaining notes are on the crystal's structure and ground state.", "A real form can lie above another if it is made at high pressure or temperature. DFT can also misrank two forms, as r²SCAN puts rutile above anatase, and hcp Co above bcc."], "caution": "The crystal's structure or ground state is in some doubt; see the notes after the results.", "values": {"band_gap_eV": 4.77, "gap_type": "indirect", "valence_top_at": "zone-boundary point k = (0.5, 0, 0)", "conduction_bottom_at": "near k = (0.5, 0.4, 0)", "least_direct_gap_eV": 4.97, "least_direct_gap_at": "near k = (0.5, 0.2, 0)", "numerical_error_eV": 0.08, "quasiparticle_weight_at_valence_top": 0.78, "quasiparticle_weight_at_conduction_bottom": 0.8, "gap_between_the_same_states_in_r²SCAN_eV": 2.89, "gap_between_the_same_states_with_bare_exchange_eV": 10.3}, "structure": {"cell": {"a": 5.639, "b": 5.643, "c": 9.51}, "sites": [["Al", "1a", 0, 0, 0], ["Al", "1f", 0.5, 0, 0.5], ["P", "1b", 0.5, 0, 0], ["P", "1h", 0.5, 0.5, 0.5], ["S", "4u", 0.275, 0.2076, 0.8816], ["S", "4u", 0.2889, 0.2761, 0.3838]], "relaxed_in": "r²SCAN+rVV10", "starting_structure": "a measured one from the Crystallography Open Database"}, "ground_state": {"method": "r²SCAN+rVV10", "program": "dft", "energy_above_hull_meV_per_atom": 23, "band_gap_eV": 2.86, "magnetic_order": "none"}, "notes_on_the_results": {"notes": ["G₀W₀ starts from r²SCAN without rVV10, whose gap on this structure is 2.89 eV.", "On 18 k-points, with the screening and the empty bands cut off at 100 eV, G₀W₀'s gap is an unconverged 4.63 eV. Extrapolating the mesh, from 8 and 18 points, changes that by +0.06 eV. Extrapolating the basis, by runs with harder PAW files and cutoffs of up to 260 eV on a coarser mesh, and by a remainder that is fitted to higher cutoffs in small cells, changes it by +0.09 eV. An edge lies between the mesh's points, where the correction is interpolated. The numerical error is about ±0.08 eV, mostly from the basis.", "The remaining notes are on the crystal's structure and ground state.", "Its volume ends 5% larger than in the measured structure from which it began, which is beyond the usual error.", "The crystal lies 23 meV per atom above another structure of this formula, one built by analogy with a form of GaPS₄, in space group P2_1/c."]}, "run_times": {"this_property": ["G₀W₀@r²SCAN quasiparticle energies with their ground state, 5 runs (12 atoms): from 11 s (2 k-points, 719 bands, 100 eV screening cutoff) to 78 s (18 k-points, 719 bands, 100 eV screening cutoff) on 4 vCPUs (AMD EPYC), summing to 3.0 min.", "G₀W₀@r²SCAN quasiparticle energies with their ground state (12 atoms, 2 k-points, 2,921 bands, 260 eV screening cutoff): 29 s on 16 vCPUs (AMD EPYC).", "r²SCAN+rVV10 single point with band energies (12 atoms, 36 k-points, bands at 7 k-points): 4 s on 16 vCPUs (AMD EPYC).", "Together these used 21 vCPU-minutes."]}}